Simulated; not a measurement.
{"formula": "Li4US4", "space_group": "C2/m", "property": "effective masses", "method": {"name": "r²SCAN without spin–orbit coupling or phonons, as the bare bands' conductivity masses, averaged over each edge's carriers at 300 K", "program": "The DFT code and BoltzTraP2 26.3.1"}, "notes": ["A carrier's mass is the harmonic mean over directions.", "The distance to the next band is the least at one k-point, among the states within 0.1 eV of the edge.", "The moments are held in their order, which a real crystal may have lost at 300 K. Another order, even of nearly the same energy, can halve or double a heavy mass.", "Values are capped at 50 mₑ. A heavier mass is only rough, and the interpolation's noise can make it far too light.", "In reality an actinide's 5f bands are much changed by spin–orbit coupling and by correlation, which are left out, so the figures for any edge that is made of them are only a rough guide.", "The remaining notes are on the crystal's structure and ground state.", "A partly filled 5f shell has several states in r²SCAN, and a calculation can end in one that is up to 0.1 eV per atom above the lowest, with another gap and another ranking of the magnetic orders.", "The ground state's moments on uranium are the spins alone, without the orbital moments that spin–orbit coupling brings. The real moments on uranium, and their order, may be quite different, or they may vanish.", "r²SCAN puts the filled 5f levels of uranium too high and the empty ones too low, so the real gap may be much wider than r²SCAN's.", "With spin–orbit coupling a gap in r²SCAN is usually too narrow, so it needn't be nearer the real one than the gap without.", "r²SCAN can choose the wrong magnetic order, or give one to a crystal that really has none."], "caution": "Some of these results are doubtful; see the notes after them.", "structure": {"cell": {"a": 12.56, "b": 3.92, "c": 9.346, "beta": 125.4}, "sites": [["Li", "4i", 0.2032, 0, 0.8164], ["Li", "4i", 0.3492, 0, 0.6235], ["U", "2a", 0, 0, 0], ["S", "4i", 0.2334, 0, 0.3066], ["S", "4i", 0.4188, 0, 0.1202]], "relaxed_in": "r²SCAN", "starting_structure": "a calculated one from the Alexandria database"}, "values": {"electron_mass_mₑ": 13, "electron_masses_by_direction_mₑ": {"along b": 5.6, "at 11° from the normal to the bc plane": 16, "at 11° from c": "over 50"}, "electron_density_of_states_mass_mₑ": 8.7, "effective_density_of_conduction_states_at_300_K_per_cm3": 6.5e+20, "distance_to_the_next_conduction_band_of_its_spin_eV": 0.1, "hole_mass_mₑ": 2.0, "hole_masses_by_direction_mₑ": {"along b": 0.67, "at 6° from c": "over 50", "at 6° from the normal to the bc plane": "over 50"}, "hole_density_of_states_mass_mₑ": 6.1, "effective_density_of_valence_states_at_300_K_per_cm3": 3.7e+20, "distance_to_the_next_valence_band_of_its_spin_eV": 0.47}, "ground_state": {"method": "r²SCAN", "program": "dft", "energy_above_hull_meV_per_atom": 26, "magnetic_order": "antiferromagnetic"}, "notes_on_the_results": {"notes": ["Electrons: 5.62 mₑ along b, 16.4 at 11° from the normal to the bc plane and 1100 at 11° from c, with a harmonic mean of 12.5. Their density-of-states mass, with all bands and valleys, is 8.74 mₑ. At the edge's own wavevector, the next band of its spin lies 0.18 eV higher. Among the states within 0.1 eV of the edge, that vertical distance falls to about 0.10 eV.", "Holes: 0.67 mₑ along b, 5200 at 6° from c and 23000 at 6° from the normal to the bc plane, with a harmonic mean of 2.00. Their density-of-states mass, with all bands and valleys, is 6.06 mₑ. At the edge's own wavevector, the next band of its spin lies 0.59 eV lower. Among the states within 0.1 eV of the edge, that vertical distance falls to about 0.47 eV.", "The gap of these bands, 0.62 eV, is well under HSE06's, 2.51, so their edges may be other states than the real ones, or have other shapes.", "The magnetic cell is twice as large as the crystal's primitive cell. That folds the bands, so the next band can be the same one, brought from another wavevector."], "on_the_method": {"known_error": "We have no test on magnets or on bands as narrow as its electrons', whose masses depend strongly on the functional, and whose real carriers often hop as small polarons."}}, "run_times": {"this_property": ["r²SCAN single point with band energies, 6 runs (18 atoms, 100 k-points, spin-polarised): from 23 s (bands at 1 k-point) to 89 s (bands at 320 k-points) on 16 vCPUs, summing to 4.6 min.", "BoltzTraP2, band interpolation and Boltzmann transport (18 atoms, 8 bands, 469 irreducible k-points): 4 s on 4 vCPUs (AMD EPYC).", "Together these used 74 vCPU-minutes."]}}